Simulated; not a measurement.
{"material": "amorphous SiO₂/largely crystalline HfO₂ with an oxide layer of 75% Tb and 25% Sc", "family": "dipole layers between amorphous silica and largely crystalline hafnia", "design": {"dopant": "Sc", "codopant": "Tb", "share": 75}, "added_cations_1e14_per_cm2": {"Sc": 1.81, "Tb": 5.44}, "method": "Learned potentials made this structure. NEP89 quenched the two films, and PET-MAD relaxed them, and then, with every mass set to 25 u, melted the middle of the stack at 5000 K, held it at 3200 K for 4.5 ps, cooled it to 1400 K in 9 ps and then to 100 K, and relaxed it. r²SCAN in our DFT code at 500 eV (PAW, Γ point, dipole correction) then relaxed it for up to 12 steps, towards 0.12 eV/Å. Atoms tagged 0 stayed where the potentials put them, and those tagged 2 moved as one body. The undoped stacks' and crystalline oxides' values were calculated beforehand in our DFT code, with the same PAW files. A threshold shift is the vacuum step of a blank, which is the same stack with a layer of HfO₂, less this stack's. The learned potential is poor for open 4f shells, so it melted Y in place of Tb, and only the DFT relaxation tells the two apart. There Tb is trivalent, with its 4f electrons held in the core, so their levels are left out of the gap.", "check_against_measurements": "This method missed its check: for six elements, differences between mean shifts were 0.32 V off, where 0.25 was allowed and predicting no change gives 0.44. That supports a large change's direction, and not its size. The other quantities are unchecked. Measured with Sc alone, in other stacks: −0.05 V for a whole film of its oxide, with fixed charge taken out (Adachi et al., ECS Transactions 11(4), 157, 2007). No measured shift was compared for Tb.", "limits": "There is no silicon channel, gate metal or fixed charge, and the layer was put at the interface by hand. The potentials have no explicit long-range electrostatics. PET-MAD's energies favour large dipoles more than r²SCAN's do, so it probably exaggerates differences between layers. The slab's free faces can set its gap. The melt's height is fixed by an assumed volume for each oxide, which the added thickness mostly repeats.", "note": "This is one small glass. Its step scatters from glass to glass by 0.6 to 1.2 V, depending on the layer, so only the mean of many is a prediction. A state's shares are as our DFT code divides it among the atoms, and another division would give other shares.", "caution": "Some of these results are doubtful; see the notes after them.", "zero_of_the_shifts": "The blank only adds HfO₂ to HfO₂, which should shift nothing, yet its vacuum step lies 0.26 ± 0.05 V from that of the stack with no layer, for an unknown cause. So the zero of these shifts is unsure by about that much, and those from the blank were mostly more negative than the measured ones. This layer's mean shift is negative from the blank and positive from the stack with no layer, so the calculation doesn't show which way it moves a threshold.", "threshold_shift_of_all_cells_V": {"mean": -0.254, "standard_error": 0.078, "cells": 127, "mean_from_the_stack_with_no_layer": 0.014}, "r2SCAN": {"vacuum_step_hafnia_less_silica_eV": -0.514, "slab_gap_eV": 3.655, "highest_filled_state_shares": {"Si": 0.0, "O": 0.96, "Hf": 0.04, "Tb": 0.0, "Sc": 0.0}, "lowest_empty_state_shares": {"Si": 0.03, "O": 0.5, "Hf": 0.1, "Tb": 0.23, "Sc": 0.14}, "threshold_shift_V": -1.403, "largest_force_left_eV_per_angstrom": 0.215, "dopants": {"Sc": {"effective_coordination_number": 5.74, "oxygen_bond_angstrom": 2.127, "share_of_its_oxygens_on_Si": 0.4, "share_of_its_oxygens_on_Hf": 0.7}, "Tb": {"effective_coordination_number": 4.76, "oxygen_bond_angstrom": 2.257, "share_of_its_oxygens_on_Si": 0.48, "share_of_its_oxygens_on_Hf": 0.56}}, "Si_O_Si_bridges": 40, "oxygens_on_one_Si": 16, "O_O_bonds": 0}, "structure_from_the_learned_potentials": {"cell_angstrom": [10.5, 10.5, 29.0], "elements": "Si Si O O Si O Si O O O O O Si O O O Si O O O O Si O O Si O O O O O Si O O O O O O Si O O Si O O O Si O O O O O O Si O Si O O O Si O Si Si O Si Si Si Si Si O Si O Si O O O O Hf O Hf O O Hf O O Hf Hf Hf O Hf Hf O Hf O O O O O O O O Hf Hf O O O Hf Hf O Hf O O O O O Hf O O Hf Hf O O O Hf O O O O O Hf O O O Hf Hf O O O O Hf Hf Hf O O O O Tb O Tb Tb O O Tb O Tb O Sc O Sc O Tb O O O O O", "tags": "11101100101010010100111100111001100011101110011100100000011110100000011022212222111112112111122221212221221222112112221111211121112221221121212111111111111111111111", "positions_angstrom": [[9.845, 8.841, 10.975], [10.44, 4.422, 11.44], [9.582, 7.61, 9.968], [8.092, 8.083, 7.731], [0.198, 2.785, 9.053], [9.748, 8.42, 12.548], [3.524, 4.917, 7.756], [3.116, 3.634, 6.812], [3.103, 0.46, 10.712], [4.098, 6.416, 5.264], [3.953, 4.721, 12.023], [0.769, 2.7, 5.835], [2.17, 9.851, 11.447], [2.774, 8.664, 6.234], [2.64, 6.227, 7.397], [7.672, 1.725, 9.642], [5.498, 5.743, 5.897], [0.475, 4.118, 9.924], [1.29, 6.825, 5.309], [4.812, 10.078, 5.828], [5.159, 9.485, 10.207], [4.618, 5.148, 10.582], [0.561, 5.831, 11.979], [4.66, 5.416, 17.645], [6.309, 0.128, 6.023], [5.06, 5.32, 7.403], [5.557, 8.529, 12.574], [4.642, 6.799, 10.632], [3.613, 4.68, 9.374], [6.863, 2.955, 7.466], [2.055, 2.389, 6.791], [5.122, 1.586, 9.298], [0.864, 9.383, 10.659], [10.346, 6.828, 7.65], [1.585, 2.335, 8.35], [8.13, 5.674, 8.744], [3.111, 8.483, 11.632], [8.76, 1.128, 10.674], [8.357, 1.54, 12.158], [6.619, 6.899, 5.84], [1.904, 0.601, 14.349], [10.18, 1.646, 10.071], [7.399, 6.694, 11.323], [3.594, 10.123, 8.263], [2.75, 7.057, 6.003], [8.779, 4.629, 11.247], [6.152, 4.62, 10.325], [9.694, 5.08, 14.524], [6.418, 1.572, 5.263], [9.166, 7.465, 5.409], [2.982, 10.238, 15.214], [3.431, 10.082, 6.657], [10.021, 4.987, 5.898], [7.791, 7.989, 6.123], [2.642, 0.963, 6.293], [6.151, 4.342, 5.289], [6.517, 0.387, 7.608], [5.468, 7.901, 14.085], [8.794, 10.003, 10.598], [4.283, 0.225, 9.579], [6.297, 5.55, 17.716], [9.66, 3.036, 7.818], [7.602, 5.432, 10.36], [9.029, 7.041, 8.57], [10.364, 6.546, 6.039], [6.956, 3.012, 5.833], [6.589, 1.735, 8.493], [8.534, 3.008, 5.436], [9.867, 3.431, 6.244], [0.231, 3.282, 12.507], [4.74, 8.295, 11.203], [7.341, 9.453, 5.57], [5.984, 7.42, 23.731], [8.376, 9.169, 21.723], [3.177, 0.419, 23.678], [7.63, 8.581, 16.04], [5.655, 2.17, 21.92], [9.793, 0.416, 22.209], [5.984, 0.42, 23.731], [3.127, 9.17, 21.721], [4.8, 0.199, 16.159], [0.88, 4.02, 16.269], [10.369, 3.957, 19.977], [4.512, 2.103, 19.1], [7.749, 7.485, 19.25], [7.128, 9.169, 23.308], [1.604, 10.423, 19.033], [7.838, 0.178, 18.977], [4.542, 7.42, 22.204], [5.745, 9.151, 15.136], [3.24, 9.212, 19.467], [9.677, 0.185, 19.88], [5.037, 1.952, 17.103], [5.655, 5.669, 21.919], [3.126, 2.17, 21.722], [0.735, 0.416, 23.734], [3.126, 5.673, 21.722], [1.671, 7.779, 19.368], [8.425, 3.92, 23.683], [0.517, 5.788, 19.534], [1.88, 5.666, 23.309], [5.984, 3.92, 23.732], [0.405, 9.168, 21.921], [6.468, 5.854, 19.328], [7.129, 5.669, 23.309], [1.88, 2.167, 23.309], [1.256, 7.475, 14.436], [7.129, 2.168, 23.309], [0.734, 3.917, 23.737], [3.175, 3.919, 23.677], [8.453, 9.763, 14.669], [6.612, 1.752, 19.034], [8.376, 2.17, 21.724], [4.131, 5.68, 19.629], [3.788, 4.215, 15.269], [3.176, 7.42, 23.68], [9.792, 7.417, 22.209], [4.543, 3.92, 22.205], [9.253, 7.52, 15.376], [6.769, 9.081, 19.52], [4.67, 3.83, 20.094], [0.189, 6.102, 15.955], [0.404, 5.667, 21.922], [6.97, 6.99, 17.265], [5.256, 1.338, 14.422], [9.676, 7.449, 20.029], [0.404, 2.168, 21.924], [2.751, 4.322, 16.915], [7.04, 4.271, 17.148], [6.889, 0.065, 16.893], [0.736, 7.417, 23.734], [1.881, 9.166, 23.308], [9.792, 3.917, 22.21], [2.691, 2.622, 18.241], [8.425, 7.42, 23.683], [8.425, 0.418, 23.682], [9.012, 1.726, 17.872], [0.237, 8.992, 18.671], [4.544, 0.421, 22.206], [7.307, 2.313, 16.997], [5.654, 9.17, 21.918], [3.896, 9.28, 17.484], [8.376, 5.671, 21.724], [3.99, 7.332, 14.357], [10.31, 2.942, 14.566], [2.339, 5.181, 18.944], [8.668, 6.512, 13.136], [2.406, 6.541, 12.848], [2.244, 2.139, 14.132], [0.4, 0.553, 14.932], [0.452, 1.995, 19.104], [2.19, 6.267, 16.53], [4.08, 3.07, 13.648], [10.047, 6.091, 17.856], [10.35, 9.063, 14.55], [6.834, 7.097, 14.401], [2.625, 8.139, 16.024], [0.81, 8.736, 16.746], [7.325, 0.833, 13.834], [8.14, 2.313, 15.16], [4.374, 7.578, 20.069], [8.727, 8.895, 17.898], [1.744, 10.274, 12.933], [4.299, 0.367, 20.007]]}, "structure_after_r2SCAN": {"cell_angstrom": [10.5, 10.5, 29.0], "elements": "Si Si O O Si O Si O O O O O Si O O O Si O O O O Si O O Si O O O O O Si O O O O O O Si O O Si O O O Si O O O O O O Si O Si O O O Si O Si Si O Si Si Si Si Si O Si O Si O O O O Hf O Hf O O Hf O O Hf Hf Hf O Hf Hf O Hf O O O O O O O O Hf Hf O O O Hf Hf O Hf O O O O O Hf O O Hf Hf O O O Hf O O O O O Hf O O O Hf Hf O O O O Hf Hf Hf O O O O Tb O Tb Tb O O Tb O Tb O Sc O Sc O Tb O O O O O", "tags": "11101100101010010100111100111001100011101110011100100000011110100000011022212222111112112111122221212221221222112112221111211121112221221121212111111111111111111111", "positions_angstrom": [[9.86, 8.906, 10.89], [10.482, 4.536, 11.357], [9.539, 7.632, 9.961], [8.092, 8.083, 7.731], [0.22, 2.84, 9.036], [9.734, 8.517, 12.45], [3.524, 4.917, 7.756], [3.116, 3.634, 6.812], [3.136, 0.405, 10.71], [4.098, 6.416, 5.264], [4.066, 4.872, 11.909], [0.769, 2.7, 5.835], [2.193, 9.726, 11.333], [2.774, 8.664, 6.234], [2.64, 6.227, 7.397], [7.678, 1.758, 9.638], [5.498, 5.743, 5.897], [0.485, 4.218, 9.83], [1.29, 6.825, 5.309], [4.812, 10.078, 5.828], [5.224, 9.494, 10.109], [4.684, 5.19, 10.437], [0.544, 5.95, 11.909], [4.581, 5.508, 17.258], [6.309, 0.128, 6.023], [5.06, 5.32, 7.403], [5.503, 8.432, 12.38], [4.774, 6.814, 10.248], [3.612, 4.616, 9.345], [6.863, 2.955, 7.466], [2.055, 2.389, 6.791], [5.127, 1.601, 9.306], [0.866, 9.41, 10.503], [10.346, 6.828, 7.65], [1.585, 2.335, 8.35], [8.13, 5.674, 8.744], [3.113, 8.352, 11.409], [8.812, 1.193, 10.636], [8.488, 1.641, 12.126], [6.619, 6.899, 5.84], [1.935, 0.629, 14.097], [10.226, 1.71, 10.059], [7.332, 6.659, 11.252], [3.594, 10.123, 8.263], [2.75, 7.057, 6.003], [8.806, 4.649, 11.198], [6.182, 4.541, 10.24], [9.596, 5.09, 14.365], [6.418, 1.572, 5.263], [9.166, 7.465, 5.409], [2.962, 10.323, 15.061], [3.431, 10.082, 6.657], [10.021, 4.987, 5.898], [7.791, 7.989, 6.123], [2.642, 0.963, 6.293], [6.151, 4.342, 5.289], [6.517, 0.387, 7.608], [5.44, 7.978, 13.93], [8.806, 10.073, 10.524], [4.3, 0.225, 9.563], [6.221, 5.636, 17.362], [9.66, 3.036, 7.818], [7.6, 5.397, 10.317], [9.029, 7.041, 8.57], [10.364, 6.546, 6.039], [6.956, 3.012, 5.833], [6.589, 1.735, 8.493], [8.534, 3.008, 5.436], [9.867, 3.431, 6.244], [0.354, 3.404, 12.402], [4.73, 8.232, 10.989], [7.341, 9.453, 5.57], [5.954, 7.593, 23.398], [8.347, 9.342, 21.39], [3.147, 0.592, 23.345], [7.613, 8.685, 15.813], [5.625, 2.343, 21.587], [9.764, 0.589, 21.876], [5.954, 0.593, 23.398], [3.097, 9.344, 21.388], [4.774, 0.278, 15.946], [0.732, 4.028, 16.159], [10.316, 4.119, 19.685], [4.479, 2.251, 18.827], [7.789, 7.468, 18.903], [7.098, 9.342, 22.975], [1.599, 10.582, 18.76], [7.766, 0.222, 18.727], [4.512, 7.593, 21.871], [5.789, 9.337, 14.81], [3.211, 9.354, 19.197], [9.647, 0.322, 19.562], [4.979, 2.082, 16.817], [5.625, 5.842, 21.586], [3.096, 2.344, 21.389], [0.705, 0.589, 23.401], [3.096, 5.846, 21.389], [1.658, 7.916, 19.029], [8.395, 4.093, 23.35], [0.482, 5.93, 19.257], [1.85, 5.84, 22.976], [5.954, 4.094, 23.4], [0.375, 9.341, 21.588], [6.404, 5.904, 18.972], [7.099, 5.842, 22.976], [1.85, 2.34, 22.976], [1.185, 7.482, 14.352], [7.099, 2.342, 22.976], [0.704, 4.091, 23.404], [3.145, 4.092, 23.344], [8.52, 9.894, 14.549], [6.562, 1.822, 18.762], [8.346, 2.344, 21.392], [4.086, 5.825, 19.29], [3.216, 4.574, 14.691], [3.146, 7.593, 23.347], [9.762, 7.59, 21.876], [4.513, 4.093, 21.872], [9.211, 7.59, 15.171], [6.781, 9.043, 19.206], [4.628, 3.989, 19.769], [0.032, 6.14, 15.79], [0.374, 5.84, 21.589], [6.932, 7.061, 16.95], [5.228, 1.438, 14.23], [9.692, 7.616, 19.74], [0.374, 2.341, 21.591], [2.612, 4.427, 16.644], [6.944, 4.354, 16.774], [6.827, 0.143, 16.689], [0.706, 7.59, 23.401], [1.851, 9.339, 22.975], [9.762, 4.09, 21.877], [2.664, 2.746, 17.933], [8.395, 7.593, 23.35], [8.396, 0.591, 23.348], [8.96, 1.836, 17.583], [0.205, 9.175, 18.436], [4.514, 0.594, 21.873], [7.251, 2.391, 16.743], [5.625, 9.343, 21.585], [3.896, 9.326, 17.234], [8.346, 5.844, 21.391], [3.973, 7.471, 14.333], [10.162, 2.925, 14.358], [2.284, 5.255, 18.678], [8.676, 6.59, 12.994], [2.441, 6.261, 13.05], [2.372, 2.089, 13.695], [0.44, 0.688, 14.693], [0.395, 2.164, 18.762], [1.995, 6.355, 16.436], [4.13, 3.162, 13.42], [9.812, 6.189, 17.67], [10.391, 9.149, 14.408], [6.796, 7.175, 14.256], [2.554, 8.225, 15.905], [0.758, 8.943, 16.509], [7.241, 0.784, 13.605], [8.017, 2.325, 14.898], [4.34, 7.711, 19.747], [8.716, 8.999, 17.622], [1.738, 10.082, 12.837], [4.285, 0.504, 19.691]]}, "notes_on_the_results": {"known_limit": "Where our DFT code holds a lanthanide's 4f shell in the core, it uses pslibrary's PAW files with an added f projector. That projector was set by agreement with VASP, so a repeat in VASP isn't wholly independent. "}, "run_times": ["melt and quench of 2 cells with the learned potential PET-MAD, 64 runs (164 atoms): 1,965 to 4,419 s each on 4 vCPUs (AMD EPYC, Intel Xeon).", "r²SCAN relaxation in our DFT code, 128 runs (164 atoms): 109 to 863 s each on 16 vCPUs (AMD EPYC, Intel Xeon).", "HSE06 single point in our DFT code, 4 runs (164 atoms): 542 to 845 s each on 16 vCPUs (AMD EPYC, Intel Xeon)."]}